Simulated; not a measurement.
{"formula": "SrBiO3", "space_group": "R3", "property": "relaxed structure and formation energy", "method": {"name": "r²SCAN", "program": "dft", "known_error": "On oxides and halides in our tests, it missed measured formation enthalpies by 0.07 eV per atom and volumes by 1% on average. Its competing phases and elements may have used any of our builds. Put on one zero, their energies agreed within 0.13 meV per atom in nine of ten, but about one magnetic run in fifty ended in another state."}, "notes": ["A learned potential took the relaxation's first steps, and DFT finished it. No distortion of lower symmetry was looked for, except any that an order of spins or orbitals brings, so the crystal may be unstable against one.", "The values with spin–orbit coupling rest on a further run, with no atom moved. All the others leave it out. In our tests on four compounds of Pb, formation energies lay 0.12 eV per atom below measured enthalpies on average without the coupling, and 0.03 below with it.", "The hull is built from a list of measured and predicted phases of these elements, in the same method. Most of those were relaxed by a learned potential and then loosely by DFT, which in a few left the potential's cell as it was.", "Without spin–orbit coupling, which lowers free atoms of Tl, Pb, Bi and Po, the cohesive energy is too high.", "A label such as Sr1 counts that element's sites, in the structure's order.", "The formation energy is relative to fcc Sr (ferromagnetic in r²SCAN, unlike the real metal; the moments lower that metal by about 8 meV per Sr atom), rhombohedral Bi and O₂ molecules.", "The gap in r²SCAN is typically 20 to 30% too narrow, by our tests."], "structure": {"cell": {"a": 6.001, "c": 15.801}, "sites": [["Sr", "3a", 0, 0, 0], ["Sr", "3a", 0, 0, 0.2686], ["Bi", "3a", 0, 0, 0.4842], ["Bi", "3a", 0, 0, 0.7834], ["O", "9b", 0.0628, 0.388, 0.066], ["O", "9b", 0.068, 0.7305, 0.55]], "relaxed_in": "r²SCAN", "before_relaxation": {"source": "a calculated one from the Alexandria database", "space_group": "R3", "cell": {"a": 6.061, "c": 16.09}, "sites": [["Sr", "3a", 0, 0, 0], ["Sr", "3a", 0, 0, 0.2689], ["Bi", "3a", 0, 0, 0.4828], ["Bi", "3a", 0, 0, 0.7843], ["O", "9b", 0.0577, 0.3889, 0.0637], ["O", "9b", 0.0645, 0.725, 0.5488]]}}, "values": {"formation_energy_eV_per_atom": -1.956, "energy_above_hull_meV_per_atom": 39, "cohesive_energy_eV_per_atom": 4.48, "band_gap_eV": 2.12, "gap_is_direct": false, "least_direct_gap_eV": 2.18, "density_g_per_cm3": 6.97, "volume_Å3_per_atom": 16.43, "magnetic_order": "none", "formation_energy_with_spin_orbit_eV_per_atom": -1.861, "band_gap_with_spin_orbit_eV": 2.11, "least_direct_gap_with_spin_orbit_eV": 2.17, "dimensions_of_bonding": 3, "is_polar": true, "nearest_neighbours_Å": {"Bi–O": 2.13, "Sr–O": 2.4}, "neighbours": {"Sr1": "6 O (3 at 2.40 and 3 at 2.59 Å) [SrO₆ octahedron, angles 75 to 103°]", "Sr2": "6 O (3 at 2.53 and 3 at 2.64 Å)", "Bi1": "6 O at 2.13 Å [BiO₆ octahedron, angles 83 to 98°]", "Bi2": "6 O (3 at 2.37 and 3 at 2.41 Å)", "O1": "2 Bi at 2.13 and 2.37 Å and 2 Sr at 2.40 and 2.64 Å", "O2": "2 Bi at 2.13 and 2.41 Å and 2 Sr at 2.53 and 2.59 Å"}, "shortest_distances_of_other_pairs_Å": {"Sr–Bi": 3.41, "Bi–Bi": 3.51, "Sr–Sr": 3.61}, "lowest_mixture_of_other_formulas": [{"formula": "Sr4Bi2O9", "space_group": "P2_1/c", "share_of_atoms": 0.375, "formation_energy_eV_per_atom": -2.206, "structure_is_by_analogy": true}, {"formula": "SrBi2O4", "space_group": "C2/m", "share_of_atoms": 0.35, "formation_energy_eV_per_atom": -1.855, "structure_is_from": "the Materials Project"}, {"formula": "Sr2Bi2O7", "space_group": "Imma", "share_of_atoms": 0.275, "formation_energy_eV_per_atom": -1.875, "structure_is_by_analogy": true}], "energy_above_that_mixture_meV_per_atom": 36}, "measured": ["Measured on SrBiO3 (P21/c): volume 15.38 Å³/atom (diffraction)."], "notes_on_the_results": {"notes": ["Through its 6 O, each Sr shares a face with 1 Bi, edges with 3 Sr, and corners with 9 Bi. Through its 6 O, each Bi shares a face with 1 Sr, edges with 3 Bi, and corners with 9 Sr.", "The crystal lies 39 meV per atom above another structure of this formula, a measured one (COD 1008815) in space group P2_1/c. That structure has a formation energy of −1.995 eV per atom and 15.5 Å³ per atom, and is listed with 20 atoms in its primitive cell. On its own mesh of k-points, that structure's gap is 0.8 eV in r²SCAN (a full calculation, which looks between those k-points, may find it up to 1 eV narrower, or closed).", "No moments survive from a start with parallel spins.", "The band gap is indirect, from a point near k = (0.33, 0.12, 0.69) to the zone-boundary point k = (0, 0.5, 1). The least direct gap lies at the zone-boundary point k = (0, 0.5, 1). Here k is in the reciprocal axes of the conventional cell."]}, "run_times": {"relaxation_and_ground_state": ["The learned potential PET-MAD, first guess at the structure, which DFT may not use (10 atoms): 13 s on 4 vCPUs (AMD EPYC).", "r²SCAN single point, 3 runs (10 atoms): from 5 s (50 k-points) to 9 s (6×6×6 k-mesh) on 4 vCPUs (AMD EPYC), summing to 21 s.", "r²SCAN relaxation (10 atoms, 4×4×4 k-mesh, 8 steps): 11 s on 4 vCPUs (AMD EPYC).", "r²SCAN single point with band energies, 3 runs (10 atoms, 4×4×4 k-mesh): from 7 s (bands at 15 k-points) to 12 s (bands at 81 k-points) on 4 vCPUs (AMD EPYC), summing to 30 s.", "r²SCAN+SOC single point with band energies (10 atoms, 50 k-points, bands at 10 k-points): 11 s on 16 vCPUs (AMD EPYC).", "Together these used 7.9 vCPU-minutes."]}}